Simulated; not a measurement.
{"formula": "MgCrN2", "space_group": "P6_3/mmc", "property": "infrared spectrum", "method": {"name": "r²SCAN, from the harmonic vibrations at Γ and the Born charges, with those charges from Berry phases, and with the electronic permittivity in HSE06", "program": "dft", "known_error": "In our tests of r²SCAN on 200 measured infrared and Raman lines of 41 crystals, half of the frequencies were within 1.6% and nine in ten within 7%, soft ones worst, but no intensity was compared with a measurement; none of those tests was on a magnet."}, "notes": ["In our tests HSE06's electronic permittivity was 5% below the measured one in MnO, and 7 to 25% below PBEsol+U's in four oxides.", "By symmetry, the optical modes are A1g + E1g + 2E2g, seen in Raman spectra alone; 2A2u + 2E1u, seen in infrared spectra alone; and 2B1g + 2B2u + 2E2u, seen in neither.", "Only a few kinds of bond are examined in naming a mode's motion, so it may also stretch others.", "The magnetic order has less symmetry than the atoms, and the modes are averaged over its domains, so any splitting that it causes is left out.", "The lines are at their harmonic, transverse frequencies. Stability away from Γ wasn't calculated. Intensities are areas, averaged over directions and for a mole of the formula as it's written. A relative one has the largest as 100, and is null where symmetry forbids the line. Brackets give the direction of the field that is absorbed. Only the main shares of the kinetic energy are given.", "The remaining notes are on the crystal's structure and ground state.", "A non-collinear magnetic order, of which none was calculated, may be lower.", "r²SCAN can choose the wrong magnetic order, or give one to a crystal that really has none."], "caution": "Some of these results are doubtful; see the notes after them.", "structure": {"cell": {"a": 2.801, "c": 10.203}, "sites": [["Mg", "2a", 0, 0, 0], ["Cr", "2c", "1/3", "2/3", 0.25], ["N", "4f", "1/3", "2/3", 0.634]], "relaxed_in": "r²SCAN", "starting_structure": "a calculated one from the Open Quantum Materials Database"}, "values": {"infrared_active_lines": 4, "strongest_line_cm-1": 433, "its_intensity_km_per_mol": 454, "total_intensity_km_per_mol": 1417, "highest_polar_longitudinal_frequency_cm-1": 791, "lines": [{"frequency_cm-1": 162, "symmetry": "E2g", "relative_intensity": null, "raman_active": true, "kinetic_energy": "Cr 76%, N 24%"}, {"frequency_cm-1": 229, "symmetry": "E2u", "relative_intensity": null, "raman_active": false, "kinetic_energy": "Mg 87%"}, {"frequency_cm-1": 263, "symmetry": "B1g", "relative_intensity": null, "raman_active": false, "kinetic_energy": "Cr 78%, N 22%"}, {"frequency_cm-1": 297, "symmetry": "E1u (⊥ c)", "relative_intensity": 62, "raman_active": false, "kinetic_energy": "Mg 72%, Cr 28%"}, {"frequency_cm-1": 426, "symmetry": "B2u", "relative_intensity": null, "raman_active": false, "kinetic_energy": "Mg 89%"}, {"frequency_cm-1": 433, "symmetry": "A2u (∥ c)", "relative_intensity": 100, "raman_active": false, "kinetic_energy": "Mg 76%, Cr 21%", "motion": "stretches Mg–N"}, {"frequency_cm-1": 511, "symmetry": "E1g", "relative_intensity": null, "raman_active": true, "kinetic_energy": "N 100%", "motion": "stretches Cr–N and Mg–N"}, {"frequency_cm-1": 526, "symmetry": "E2u", "relative_intensity": null, "raman_active": false, "kinetic_energy": "N 87%", "motion": "stretches Mg–N and Cr–N"}, {"frequency_cm-1": 600, "symmetry": "E2g", "relative_intensity": null, "raman_active": true, "kinetic_energy": "N 76%, Cr 24%", "motion": "stretches Cr–N"}, {"frequency_cm-1": 606, "symmetry": "E1u (⊥ c)", "relative_intensity": 61, "raman_active": false, "kinetic_energy": "N 73%, Cr 22%", "motion": "stretches Cr–N and Mg–N"}, {"frequency_cm-1": 720, "symmetry": "A2u (∥ c)", "relative_intensity": 89, "raman_active": false, "kinetic_energy": "N 70%, Cr 29%", "motion": "stretches Cr–N"}, {"frequency_cm-1": 783, "symmetry": "B1g", "relative_intensity": null, "raman_active": false, "kinetic_energy": "N 78%, Cr 22%", "motion": "stretches Cr–N"}, {"frequency_cm-1": 798, "symmetry": "A1g", "relative_intensity": null, "raman_active": true, "kinetic_energy": "N 100%", "motion": "stretches Cr–N and Mg–N"}, {"frequency_cm-1": 807, "symmetry": "B2u", "relative_intensity": null, "raman_active": false, "kinetic_energy": "N 89%", "motion": "stretches Mg–N"}]}, "ground_state": {"method": "r²SCAN", "program": "dft", "energy_above_hull_meV_per_atom": 54, "magnetic_order": "antiferromagnetic"}, "notes_on_the_results": {"notes": ["The second strongest line, at 720 cm⁻¹, is 89% as strong as the strongest, so a small error could make them change places.", "The Born charges, as means over directions and each element's atoms, are 2.43 for Mg, −0.03 for Cr and −1.20 for N. A line's dipole needn't follow from the mean Born charges, since their principal values run from 2.00 to 3.27 for Mg and from −1.75 to −0.92 for N.", "The remaining notes are on the crystal's structure and ground state.", "Another structure of this formula, one built by analogy with a form of MgMnN₂, in space group C2/m, lies 19 meV per atom below the crystal.", "Without a U, the gap in r²SCAN of a compound with moments on an open d shell can be several times too narrow."]}, "run_times": {"this_property": ["r²SCAN finite-difference Γ-point phonons with their ground state (32 atoms, 144 k-points, spin-polarised): 21 min on 16 vCPUs (Intel Xeon).", "r²SCAN single point with Berry-phase polarisation, 14 runs (32 atoms, 224 k-points, spin-polarised): 44 s to 4.6 min each on 16 vCPUs (Intel Xeon), summing to 37 min.", "HSE06 single point (32 atoms, 36 k-points, spin-polarised): 1.8 min on 16 vCPUs (Intel Xeon).", "HSE06 DFPT permittivity and Born charges with their ground state (32 atoms, 36 k-points, further k-points of its own for the field's response, spin-polarised): 14 min on 32 vCPUs (Intel Xeon).", "Together these used 23 vCPU-hours."]}}